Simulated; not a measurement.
{"formula": "Li3CeTh2Te6", "space_group": "C2/m", "property": "magnetic ground state among collinear orders", "method": {"name": "r²SCAN+rVV10", "program": "dft", "known_error": "On compounds of Ce, Yb and the actinides in our tests, it told rightly whether a magnet has a net moment or is an antiferromagnet in 29 of 41, and gave moments to 30 of 43 that have no magnetic order. Its competing phases and elements may have used any of our builds. Put on one zero, their energies agreed within 0.13 meV per atom in nine of ten, but about one magnetic run in fifty ended in another state."}, "notes": ["The moments are spins alone, and a site's is that within a sphere whose radius is about 0.4 of its atom's shortest bond.", "The values with spin–orbit coupling rest on a further run, with no atom moved and the spins started along c. All the others leave it out. A small change in Ce's spin doesn't show that the coupling matters little.", "r²SCAN leaves the 4f electron of trivalent Ce at the Fermi level, which can make an insulator a metal. A partly filled 4f shell has several states in r²SCAN, and a calculation can end in one that is up to 0.1 eV per atom above the lowest.", "r²SCAN+rVV10 can give a metal moments that are too large, or that the real one lacks, and can choose the wrong order.", "The moment on Ce is the spin alone, without the orbital moment, which opposes the spin and is usually larger."], "caution": "Some of these results are doubtful; see the notes after them.", "values": {"magnetic_order": "antiferromagnetic", "kind_of_order_is_decided_in_this_method": false, "net_moment_μB_per_formula_unit": 0.0, "site_moments_μB": {"Ce": [1.12, -1.12]}, "with_spin_orbit": {"sizes_of_spin_moments_μB": {"Ce": 1.09}}, "without_it_on_the_same_k_points": {"sizes_of_spin_moments_μB": {"Ce": 1.17}}, "list_of_orders": [{"order": "the ground state's order (spins opposed in 2/3 of the Ce–Ce pairs at 7.56 Å and none at 7.61 Å)", "energy_meV_per_magnetic_atom": -75}, {"order": "spins opposed in 2/3 of the Ce–Ce pairs at 7.56 Å and all at 7.61 Å", "energy_meV_per_magnetic_atom": -32}, {"order": "parallel spins", "energy_meV_per_magnetic_atom": 0}, {"order": "spins opposed in none of the Ce–Ce pairs at 7.56 Å and all at 7.61 Å", "energy_meV_per_magnetic_atom": 2.1}]}, "structure": {"cell": {"a": 7.543, "b": 13.119, "c": 7.612, "beta": 109.41}, "sites": [["Li", "2a", 0, 0, 0], ["Li", "4g", 0, 0.3336, 0], ["Ce", "2d", 0, 0.5, 0.5], ["Th", "4h", 0, 0.166, 0.5], ["Te", "4i", 0.2524, 0, 0.77], ["Te", "8j", 0.2421, 0.1692, 0.2321]], "relaxed_in": "r²SCAN+rVV10", "starting_structure": "a calculated one from the Alexandria database"}, "ground_state": {"method": "r²SCAN+rVV10", "program": "dft", "energy_above_hull_meV_per_atom": 63}, "notes_on_the_results": {"notes": ["By their coarse meshes of k-points, the list's energies can be several meV off.", "The magnetic order is undecided, since the states that were compared may fill their orbitals differently. The values are for the one that ends lowest. Spins are parallel out to 7.54 Å, and opposed in all of the Ce–Ce pairs at 7.57 Å and in none at 7.61 Å. The spins form alternating (010) layers, 6.6 Å apart. With its spins parallel, the net moment is 1.75 μB per formula unit, which counts the spin outside the spheres too.", "This is the lowest state found from seven collinear starts. The list's distances and energies, per Ce, are from rougher runs with fewer k-points, on the structure relaxed from parallel spins. With the two compared states relaxed and with the full k-points, this state lies 83 meV per Ce below parallel spins. The list leaves out further states, from −22 up.", "In our runs on such 4f spins, the parallel order and the best opposed one mostly lie within a few meV, so a difference this large probably comes from another filling of the 4f orbitals. So the order is in doubt."]}}